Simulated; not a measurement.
{"material": "amorphous Sm₀.₆Ta₀.₄O₁.₉ on InP", "family": "amorphous insulators on silicon, germanium and other cubic channels", "design": {"channel": "InP", "host": "Sm", "guest": "Ta", "share": 0.4, "nitrogen": 0}, "what": "one cell of amorphous Sm₀.₆Ta₀.₄O₁.₉", "formula": "Sm19Ta13O61", "method": "Quenched from the melt with the learned potential PET-MAD, which also gave the vibrations, and relaxed with its cell in r²SCAN (our DFT code). The gap with vibrations is from one snapshot, so its difference from the gap at rest is noisy. A gap is at Γ. It passes over one filled level for every 20 anions, and up to as many empty ones that are spread over fewer than ten atoms. The optical permittivity is from r²SCAN in VASP.", "check_against_measurements": {"summary": "This method failed its check, against internal photoemission from one group on 12 channels and photoemission from seven groups on silicon. Between channels, a change in the insulator's conduction edge over the channel's valence edge was 0.68 eV off (root mean square), where 0.5 was allowed and predicting no change gives 0.70. A change of insulator was 0.69 eV off for electrons, against 0.64, and 0.87 for holes, against 0.92. Without silica, both were about twice as far off as predicting no change. Against internal photoemission, the conduction edges of insulators other than silica lay 0.5 eV too low on silicon, on average, and 0.5 eV too high on germanium. Barriers for holes were 0.7 eV too high on average, and Al₂O₃'s and HfO₂'s on silicon 0.9 to 2.3 eV too high. Nine of the alloy channels weren't compared, SiGe among them. The channel's gap, which the barrier for electrons subtracts, is unchecked, as are the density, the permittivity and the bonds.", "properties": {}}, "known_limit": "Where our DFT code holds a lanthanide's 4f shell in the core, it uses pslibrary's PAW files with an added f projector. That projector was set by agreement with VASP, so a repeat in VASP isn't wholly independent.", "caveats": ["The learned potential treated Sm as Y. DFT has Sm with its 4f shell in the core, so the edges leave out any 4f levels.", "By our own rule, a cell is partly crystallised if its cations' strongest Bragg peak is over half a perfect crystal's. Glassy ones have 0.15 to 0.4 of it, and some lie between.", "The hybrid's gaps of these glasses can miss those of real films by about 2 eV either way. Silica's is 9.9 eV against a measured 8.9 (Afanas'ev and Stesmans, 2000)."], "quench_ps": 14.1, "partly_crystallised": false, "density_g_cm3": 7.296, "optical_permittivity_zz": 3.88, "gap_ev": {"r2scan": 4.256, "hse06": 5.324, "dielectric_dependent_pbe0": 6.165, "dielectric_dependent_pbe0_with_vibrations": 5.958}, "cations": {"Sm": {"anions_around": 7.053, "median_bond_angstrom": 2.376}, "Ta": {"anions_around": 5.308, "median_bond_angstrom": 1.934}}, "largest_force_left_ev_angstrom": 0.045, "structure_from_learned_potential": {"lattice_angstrom": [[11.06, 0.0, 0.0], [0.0, 11.06, 0.0], [0.0, 0.0, 11.06]], "sites_fractional": [["O", 0.9754, 0.6528, 0.2684], ["O", 0.4356, 0.1607, 0.0644], ["O", 0.1926, 0.4412, 0.2197], ["Sm", 0.1487, 0.8698, 0.6939], ["O", 0.719, 0.6819, 0.8296], ["Sm", 0.7979, 0.8252, 0.6577], ["Ta", 0.9149, 0.0906, 0.587], ["Sm", 0.8485, 0.3124, 0.3238], ["O", 0.7459, 0.0199, 0.585], ["O", 0.9881, 0.3106, 0.9589], ["O", 0.0741, 0.1556, 0.6513], ["O", 0.4631, 0.4837, 0.6566], ["O", 0.7123, 0.4213, 0.4269], ["Sm", 0.316, 0.7769, 0.9315], ["Ta", 0.2619, 0.0799, 0.4614], ["O", 0.1527, 0.6701, 0.9832], ["O", 0.4574, 0.1264, 0.8128], ["O", 0.2288, 0.3992, 0.6941], ["O", 0.663, 0.1885, 0.382], ["Sm", 0.7877, 0.6159, 0.4359], ["Sm", 0.1469, 0.506, 0.8347], ["O", 0.5469, 0.9355, 0.3678], ["O", 0.471, 0.3851, 0.1639], ["O", 0.2844, 0.9438, 0.065], ["O", 0.9316, 0.9971, 0.4409], ["O", 0.0855, 0.8956, 0.9043], ["O", 0.4386, 0.3316, 0.4222], ["Ta", 0.7747, 0.1236, 0.0933], ["O", 0.3551, 0.1302, 0.5853], ["O", 0.203, 0.1308, 0.915], ["Sm", 0.8238, 0.4391, 0.0295], ["O", 0.778, 0.5828, 0.1739], ["O", 0.1758, 0.2147, 0.4154], ["O", 0.4598, 0.7598, 0.2311], ["O", 0.5915, 0.2607, 0.6353], ["Ta", 0.8543, 0.7409, 0.1745], ["Ta", 0.8638, 0.5498, 0.7576], ["O", 0.4022, 0.7365, 0.5085], ["O", 0.3479, 0.076, 0.3141], ["O", 0.491, 0.6804, 0.9037], ["Ta", 0.1013, 0.5353, 0.3387], ["O", 0.6687, 0.1861, 0.9548], ["O", 0.9676, 0.4642, 0.4215], ["O", 0.203, 0.4572, 0.4565], ["Ta", 0.1018, 0.342, 0.0875], ["Sm", 0.0926, 0.0051, 0.0931], ["Ta", 0.5465, 0.306, 0.0289], ["O", 0.2164, 0.4067, 0.9839], ["O", 0.9659, 0.9512, 0.69], ["Ta", 0.5954, 0.3087, 0.4728], ["Sm", 0.6601, 0.1106, 0.7584], ["Ta", 0.3529, 0.0556, 0.9241], ["O", 0.9174, 0.7424, 0.518], ["Sm", 0.3264, 0.2832, 0.2637], ["Sm", 0.008, 0.1459, 0.8424], ["Sm", 0.3087, 0.5782, 0.5785], ["O", 0.1672, 0.6757, 0.4061], ["O", 0.865, 0.13, 0.2382], ["Sm", 0.395, 0.2933, 0.7035], ["O", 0.7618, 0.5762, 0.6285], ["Sm", 0.5817, 0.5205, 0.8064], ["Ta", 0.6228, 0.7988, 0.9257], ["O", 0.9494, 0.5645, 0.9275], ["Ta", 0.5284, 0.7671, 0.4069], ["Sm", 0.7375, 0.0004, 0.371], ["Sm", 0.5656, 0.5931, 0.166], ["Sm", 0.0787, 0.3377, 0.5587], ["O", 0.8756, 0.7944, 0.0078], ["O", 0.7687, 0.4317, 0.8286], ["O", 0.2277, 0.68, 0.7433], ["O", 0.964, 0.4027, 0.1783], ["Sm", 0.4665, 0.9574, 0.1835], ["O", 0.4758, 0.3555, 0.8832], ["O", 0.6675, 0.0129, 0.1571], ["Ta", 0.0103, 0.7439, 0.9231], ["O", 0.156, 0.1968, 0.153], ["O", 0.9647, 0.7185, 0.7596], ["O", 0.9951, 0.4622, 0.701], ["O", 0.4888, 0.9099, 0.9714], ["Sm", 0.031, 0.8278, 0.3921], ["O", 0.7237, 0.2924, 0.1392], ["O", 0.3049, 0.9275, 0.8089], ["O", 0.783, 0.81, 0.3055], ["O", 0.1793, 0.9336, 0.5033], ["O", 0.6683, 0.7627, 0.0834], ["O", 0.8464, 0.168, 0.7387], ["O", 0.6639, 0.7779, 0.5157], ["O", 0.9089, 0.2383, 0.4958], ["O", 0.9119, 0.0666, 0.0038], ["O", 0.5981, 0.6151, 0.3549], ["O", 0.0, 0.867, 0.1923], ["O", 0.6244, 0.4713, 0.0104], ["O", 0.6891, 0.9191, 0.8207]]}, "structure_after_r2scan": {"lattice_angstrom": [[11.115, 0.151, 0.388], [0.151, 10.957, -0.388], [0.388, -0.388, 11.589]], "sites_fractional": [["O", 0.9792, 0.6431, 0.2888], ["O", 0.4191, 0.1794, 0.0494], ["O", 0.1838, 0.455, 0.2208], ["Sm", 0.2358, 0.8755, 0.6339], ["O", 0.7119, 0.6673, 0.8402], ["Sm", 0.782, 0.8152, 0.6597], ["Ta", 0.942, 0.079, 0.5941], ["Sm", 0.8529, 0.2907, 0.35], ["O", 0.766, 0.0136, 0.603], ["O", 0.0232, 0.3317, 0.9411], ["O", 0.0886, 0.1588, 0.6614], ["O", 0.5054, 0.4691, 0.6095], ["O", 0.7092, 0.4188, 0.4432], ["Sm", 0.2935, 0.7818, 0.9081], ["Ta", 0.3285, 0.06, 0.4299], ["O", 0.1181, 0.693, 0.9605], ["O", 0.4739, 0.0954, 0.8219], ["O", 0.2472, 0.3972, 0.686], ["O", 0.6822, 0.1885, 0.4248], ["Sm", 0.7743, 0.6144, 0.4325], ["Sm", 0.1399, 0.503, 0.8391], ["O", 0.5039, 0.9511, 0.3924], ["O", 0.4617, 0.4015, 0.1616], ["O", 0.2521, 0.9699, 0.0481], ["O", 0.9296, 0.0111, 0.4338], ["O", 0.0399, 0.9259, 0.9203], ["O", 0.4442, 0.2893, 0.4379], ["Ta", 0.762, 0.1404, 0.1173], ["O", 0.3552, 0.0623, 0.5904], ["O", 0.2445, 0.181, 0.8768], ["Sm", 0.8254, 0.4235, 0.0192], ["O", 0.7825, 0.5885, 0.1595], ["O", 0.2128, 0.1867, 0.4281], ["O", 0.4472, 0.7581, 0.2604], ["O", 0.5827, 0.247, 0.6538], ["Ta", 0.8758, 0.7339, 0.1883], ["Ta", 0.8613, 0.5499, 0.7557], ["O", 0.3877, 0.7468, 0.5324], ["O", 0.3769, 0.0955, 0.2725], ["O", 0.4771, 0.6826, 0.8598], ["Ta", 0.1027, 0.5344, 0.3572], ["O", 0.6659, 0.216, 0.9772], ["O", 0.9777, 0.4486, 0.4267], ["O", 0.224, 0.4369, 0.434], ["Ta", 0.1095, 0.3598, 0.0841], ["Sm", 0.0508, 0.0215, 0.1188], ["Ta", 0.5212, 0.3206, 0.0154], ["O", 0.2203, 0.4494, 0.997], ["O", 0.0395, 0.9289, 0.6099], ["Ta", 0.5863, 0.3197, 0.5074], ["Sm", 0.6752, 0.1176, 0.7773], ["Ta", 0.3487, 0.0647, 0.9351], ["O", 0.8899, 0.7582, 0.4998], ["Sm", 0.3209, 0.2965, 0.277], ["Sm", 0.0418, 0.1325, 0.8513], ["Sm", 0.3216, 0.552, 0.5756], ["O", 0.1593, 0.6654, 0.4483], ["O", 0.8671, 0.1062, 0.2357], ["Sm", 0.3721, 0.2321, 0.7158], ["O", 0.7676, 0.5929, 0.6315], ["Sm", 0.5801, 0.5019, 0.7888], ["Ta", 0.5994, 0.7898, 0.915], ["O", 0.93, 0.5739, 0.9119], ["Ta", 0.5056, 0.7754, 0.4184], ["Sm", 0.7276, 0.9875, 0.4097], ["Sm", 0.5682, 0.5926, 0.174], ["Sm", 0.0967, 0.3268, 0.5583], ["O", 0.8592, 0.7952, 0.0367], ["O", 0.7727, 0.4185, 0.8063], ["O", 0.2404, 0.6778, 0.7339], ["O", 0.9601, 0.4014, 0.1645], ["Sm", 0.472, 0.9367, 0.1695], ["O", 0.4619, 0.3561, 0.8736], ["O", 0.6482, 0.0276, 0.1587], ["Ta", 0.9788, 0.7681, 0.9146], ["O", 0.1541, 0.2103, 0.141], ["O", 0.9356, 0.7336, 0.7615], ["O", 0.0037, 0.4746, 0.6911], ["O", 0.4612, 0.9084, 0.9649], ["Sm", 0.0417, 0.8376, 0.4073], ["O", 0.7367, 0.3022, 0.1774], ["O", 0.2821, 0.9431, 0.8096], ["O", 0.7604, 0.8048, 0.2892], ["O", 0.2356, 0.9243, 0.4276], ["O", 0.6061, 0.7639, 0.0701], ["O", 0.8779, 0.1165, 0.7571], ["O", 0.646, 0.8015, 0.5062], ["O", 0.9223, 0.2326, 0.525], ["O", 0.9005, 0.1141, 0.0126], ["O", 0.5811, 0.6176, 0.3685], ["O", 0.0046, 0.8553, 0.209], ["O", 0.6191, 0.4682, 0.0022], ["O", 0.6779, 0.9144, 0.8311]]}, "run_times": ["r²SCAN and HSE06 on the channel's crystal in our DFT code (8 atoms): 28 s on 16 vCPUs (AMD EPYC).", "melt, quench and vibrations of the glass with PET-MAD, 6 runs (93 atoms): 1,386 to 1,501 s each on 4 vCPUs (AMD EPYC).", "r²SCAN relaxation of the glass in our DFT code, 6 runs (93 atoms): 155 to 933 s each on 16 vCPUs (AMD EPYC, Intel Xeon).", "levels of the glass in our DFT code, once with HSE06 and twice with dielectric-dependent PBE0, 6 runs (93 atoms): 198 to 243 s each on 16 vCPUs (AMD EPYC).", "melt and quench of the insulator on the channel with PET-MAD, 10 runs (233 atoms): 555 to 1,414 s each on 16 vCPUs (AMD EPYC, Intel Xeon).", "r²SCAN relaxation of the stack in our DFT code, 10 runs (233 atoms): 257 to 367 s each on 16 vCPUs (AMD EPYC)."]}